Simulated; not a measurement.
{"formula": "MoSi2", "space_group": "P6_222", "property": "point defect", "of": {"defect": "Al on Si's site"}, "method": {"name": "HSE06 supercell at one k-point, with the atoms relaxed from where r²SCAN left them after a search in PBEsol, and corrected for its size, with r²SCAN's changes of energy in a larger supercell of 162 atoms", "program": "VASP 6.6.1, with our DFT code for the band gap and the permittivities, and pydefect 0.10.1 for the correction", "known_error": "Only two deep acceptors' levels were checked, which were 0.06 and 0.13 eV deeper than measured; those tests had no larger supercell and no relaxation in the hybrid."}, "notes": ["Charges from +1 to −1 were calculated, in a supercell of 72 atoms whose images lie 10.3 Å apart. There, at one mean-value k-point, away from Γ, VASP relaxed eight defect structures with PBEsol, and then, with r²SCAN, the best at each charge that the defect held. A relaxation stops, often at its first step in the second functional, once it is predicted to gain under 4 meV more in the first or 8 meV in the second, and that gain is counted. One that runs out of steps may have up to 50 meV left. The size correction (after Kumagai and Oba) uses a static permittivity of 47 to 55 by axis.", "Only the nearest neighbours are listed, so longer bonds may be left out.", "A shallow level's depth isn't the hybrid's own, since the model takes its mass and permittivity from the study in r²SCAN.", "The remaining notes are on the crystal's structure and ground state.", "A real form can lie above another if it is made at high pressure or temperature. DFT can also misrank two forms, as r²SCAN puts rutile above anatase, and hcp Co above bcc.", "In an intermetallic compound, boride, carbide or silicide of a transition metal, the gap in r²SCAN can be too wide as well as too narrow."], "caution": "Some of these results are doubtful; see the notes after them.", "structure": {"cell": {"a": 4.584, "c": 6.576}, "sites": [["Mo", "3c", 0.5, 0, 0], ["Si", "6i", 0.1639, 0.3278, 0]], "relaxed_in": "r²SCAN", "starting_structure": "a calculated one from the Materials Project"}, "values": {"host_band_gap_eV": 0.54, "stable_charges": [0, -1], "transition_levels": [{"charges": "0/-1", "above_valence_band_eV": 0.0, "below_conduction_band_eV": 0.54, "kind": "shallow acceptor"}]}, "ground_state": {"method": "r²SCAN", "program": "our DFT code", "energy_above_hull_meV_per_atom": 30, "magnetic_order": "none"}, "notes_on_the_results": {"notes": ["VASP then relaxed the perfect cell and two of the defect's structures in HSE06, on the same lattice. The perfect cell's atoms hardly moved. The valence-band top is the perfect cell's highest level, moved by r²SCAN's step from its k-point to the true top, and the gap of 0.5 eV is HSE06's by our DFT code.", "With r²SCAN, VASP also relaxed the states that are stable or nearly so in a larger supercell, of 162 atoms whose images lie 13.2 Å apart, and corrected them likewise. That changed their energies by +0.01 eV at −1. HSE06 wasn't run in that cell, and its energies at those charges are given the same changes.", "As the Fermi level rises through the gap, the defect's charge goes from 0 to −1. (0/−1) is shallow: no deeper state of its hole was found, and a hydrogen-like model with a calculated band mass of 0.49 free-electron masses binds it by under 0.01 eV. No positive state was found to be stable in the gap.", "Counting from the valence-band top, the study from r²SCAN's energies, in the same gap, has (0/−1) shallow, under 0.01 eV from the valence-band top by a hydrogen-like model.", "At a charge of −1, it has 5 Si at 2.55 to 2.66 Å and 5 Mo at 2.61 to 2.70 Å, where Si had 5 Si at 2.55 to 2.67 Å and 5 Mo at 2.57 to 2.67 Å.", "In HSE06 some of the charge is in a band at a charge of 0, so that state is left out.", "The defect's own relaxation in HSE06 gained 0.00 eV at −1.", "These further numbers aren't settled. A state at a charge of 0 isn't counted, since some of the charge is in a band. If it is counted, then by HSE06's own states, at 0 and −1, (0/−1) lies 0.13 eV inside the valence band. The energy of so spread a hole depends on the cell. At its one k-point, the perfect crystal's highest filled level lies 0.34 eV below the valence-band top, and the hole gains up to 0.14 eV by exchange with itself.", "The remaining notes are on the crystal's structure and ground state.", "The crystal lies 30 meV per atom above another structure of this formula, a measured one (COD 1010282) in space group I4/mmm."]}, "run_times": {"this_property": ["Our DFT code, r²SCAN single point (9 atoms, 100 k-points): 3 s on 4 vCPUs (Intel Xeon 6975P-C).", "Our DFT code, HSE06 single point with band energies (9 atoms, 144 k-points, bands at 1 k-point): 24 s on 16 vCPUs (AMD EPYC).", "Our DFT code, r²SCAN single point with band energies (9 atoms, 245 k-points, bands at 4 k-points): 6 s on 4 vCPUs (AMD EPYC).", "Our DFT code, r²SCAN DFPT Γ-point phonons, permittivity and Born charges with their ground state (9 atoms, 384 k-points, 1,152-point k-mesh for the density and further k-points of its own for the field's response): 2.8 min on 4 vCPUs (Intel Xeon Platinum 8488C).", "pydefect, finite-size charge corrections, 9 runs: 2 s each on 4 vCPUs (AMD EPYC), summing to 18 s.", "Its runs, timed or not, include those on the perfect crystal, and the semilocal search for the defect's structures."]}}